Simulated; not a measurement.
{"formula": "LaMg3Ru", "space_group": "P2_1/m", "property": "electric field gradients and quadrupole couplings", "method": {"name": "r²SCAN", "program": "dft", "known_error": "In our tests on 74 crystals, 83 quadrupole couplings of various elements lay typically 10% from the measured ones, and within 25% four times in five, though small ones can be far off."}, "notes": ["The gradients are for atoms at rest. Vzz is the tensor's principal value of largest size. A coupling is the size of eQVzz/h, for the isotope's tabulated quadrupole moment Q (Stone, IAEA, INDC(NDS)-0833, 2021). A site's number counts its element's sites in the structure's order."], "caution": "Some of these results are doubtful; see the notes after them.", "structure": {"cell": {"a": 5.393, "b": 6.133, "c": 7.292, "beta": 104.48}, "sites": [["La", "2e", 0.0722, 0.25, 0.4101], ["Mg", "2e", 0.025, 0.25, 0.8925], ["Mg", "4f", 0.4816, 0.5015, 0.2069], ["Ru", "2e", 0.6924, 0.25, 0.5234]], "relaxed_in": "r²SCAN", "starting_structure": "a calculated one from the Alexandria database"}, "values": {"sites": {"La": {"Vzz_1e21_V_per_m2": 23.9, "asymmetry": 0.23, "Vzz_axis": "towards a neighbouring Ru", "isotope": "139La", "quadrupole_coupling_size_MHz": 119, "highest_NQR_line_MHz": 25.4}, "Mg1": {"Vzz_1e21_V_per_m2": -1.55, "asymmetry": 0.32, "isotope": "25Mg", "quadrupole_coupling_size_MHz": 7.43, "highest_NQR_line_MHz": 2.19}, "Mg2": {"Vzz_1e21_V_per_m2": 1.15, "asymmetry": 0.22, "isotope": "25Mg", "quadrupole_coupling_size_MHz": 5.51, "highest_NQR_line_MHz": 1.64}, "Ru": {"Vzz_1e21_V_per_m2": 15.2, "asymmetry": 0.2, "isotope": "101Ru", "quadrupole_coupling_size_MHz": 169, "highest_NQR_line_MHz": 50.3}}}, "ground_state": {"method": "r²SCAN", "program": "dft", "energy_above_hull_meV_per_atom": 34, "magnetic_order": "none"}, "notes_on_the_results": {"notes": ["At Mg1, Mg2 and Ru, a coarser mesh of k-points may change the gradient by up to a quarter, or by 0.04 × 10²¹ V/m² where it is small."]}, "run_times": {"this_property": ["r²SCAN single point with electric field gradients, 2 runs (10 atoms): 17 s (840 k-points) and 38 s (1,728 k-points) on 16 vCPUs (AMD EPYC)."]}}